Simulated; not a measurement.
{"material": "amorphous SiO₂/largely crystalline HfO₂ with an oxide layer of 50% Ca and 50% Sn", "family": "dipole layers between amorphous silica and largely crystalline hafnia", "design": {"dopant": "Sn", "codopant": "Ca", "share": 50}, "added_cations_1e14_per_cm2": {"Ca": 3.63, "Sn": 3.63}, "method": "Learned potentials made this structure. NEP89 quenched the two films, and PET-MAD relaxed them, and then, with every mass set to 25 u, melted the middle of the stack at 5000 K, held it at 3200 K for 4.5 ps, cooled it to 1400 K in 9 ps and then to 100 K, and relaxed it. r²SCAN at 500 eV (PAW, Γ point, dipole correction) then relaxed it for up to 12 steps, towards 0.12 eV/Å. Atoms tagged 0 stayed where the potentials put them, and those tagged 2 moved as one body. The undoped stacks' and crystalline oxides' values were calculated beforehand in the DFT code, with the same PAW files. A threshold shift is the vacuum step of a blank, which is the same stack with a layer of HfO₂, less this stack's.", "check_against_measurements": "This method missed its check: for six elements, differences between mean shifts were 0.32 V off, where 0.25 was allowed and predicting no change gives 0.44. That supports a large change's direction, and not its size. The other quantities are unchecked. No measured shift was compared for Ca. No measured shift was compared for Sn.", "limits": "There is no silicon channel, gate metal or fixed charge, and the layer was put at the interface by hand. The potentials have no explicit long-range electrostatics. PET-MAD's energies favour large dipoles more than r²SCAN's do, so it probably exaggerates differences between layers. The slab's free faces can set its gap. The melt's height is fixed by an assumed volume for each oxide, which the added thickness mostly repeats.", "note": "This is one small glass. Its step scatters from glass to glass by 0.6 to 1.2 V, depending on the layer, so only the mean of many is a prediction. A state's shares are as the DFT code divides it among the atoms, and another division would give other shares.", "zero_of_the_shifts": "The blank only adds HfO₂ to HfO₂, which should shift nothing, yet its vacuum step lies 0.26 ± 0.05 V from that of the stack with no layer, for an unknown cause. So the zero of these shifts is unsure by about that much, and those from the blank were mostly more negative than the measured ones.", "threshold_shift_of_all_cells_V": {"mean": -0.522, "standard_error": 0.074, "cells": 123, "mean_from_the_stack_with_no_layer": -0.273}, "r2SCAN": {"vacuum_step_hafnia_less_silica_eV": -0.14, "slab_gap_eV": 2.639, "highest_filled_state_shares": {"O": 0.94, "Si": 0.0, "Hf": 0.06, "Sn": 0.0, "Ca": 0.0}, "lowest_empty_state_shares": {"O": 0.55, "Si": 0.04, "Hf": 0.03, "Sn": 0.37, "Ca": 0.01}, "threshold_shift_V": -1.242, "largest_force_left_eV_per_angstrom": 0.758, "dopants": {"Ca": {"effective_coordination_number": 5.08, "oxygen_bond_angstrom": 2.336, "share_of_its_oxygens_on_Si": 0.45, "share_of_its_oxygens_on_Hf": 0.55}, "Sn": {"effective_coordination_number": 4.96, "oxygen_bond_angstrom": 2.04, "share_of_its_oxygens_on_Si": 0.56, "share_of_its_oxygens_on_Hf": 0.44}}, "Si_O_Si_bridges": 41, "oxygens_on_one_Si": 14, "O_O_bonds": 0}, "structure_from_the_learned_potentials": {"cell_angstrom": [10.5, 10.5, 29.0], "elements": "O O O O O O O O Si O Si O O O Si O Si O O Si O Si O O Si Si Si O O O Si O O O Si O Si O O O Si O O O O O O O O Si Si Si Si O Si O O O O Si O O Si O Si O Si O O O Si Si Hf O O Hf Hf O O O O Hf O O O O O Hf O Hf O O O O Hf O O Hf O Hf O Hf O O O O O O Hf O O O O Hf Hf Hf O Hf O O Hf O O O Hf O Hf O O O Hf Hf O O Hf O Hf O O O Hf O Hf O Sn O O O Ca O O O O Sn Sn O O O Ca O Sn Ca O Ca", "tags": "00101010110110110010100000011110010101010110100010100010111100111010101121212222121221211112112121121212221122221211212211212212212211211112121111111111111111111111", "positions_angstrom": [[5.346, 7.885, 5.542], [6.791, 5.822, 5.942], [8.741, 0.188, 10.288], [0.037, 2.566, 6.757], [6.325, 7.82, 10.009], [3.437, 4.273, 8.176], [8.601, 5.804, 15.05], [1.665, 0.792, 5.789], [2.675, 7.619, 10.486], [6.729, 2.108, 10.096], [1.586, 2.216, 6.552], [7.485, 5.11, 10.138], [10.314, 9.466, 12.326], [2.336, 8.826, 7.288], [7.343, 0.687, 9.584], [1.783, 3.357, 10.048], [7.77, 0.373, 6.39], [4.191, 5.452, 5.918], [7.308, 0.512, 17.618], [1.474, 7.513, 7.764], [7.743, 3.523, 12.268], [8.383, 5.905, 6.212], [7.542, 0.557, 7.986], [5.347, 9.317, 7.738], [9.937, 8.491, 6.001], [5.214, 8.133, 8.852], [2.143, 9.734, 5.927], [0.821, 4.948, 11.936], [3.857, 8.459, 9.697], [1.599, 7.265, 9.341], [8.942, 10.162, 11.843], [5.153, 6.782, 7.937], [8.458, 3.424, 8.077], [5.4, 4.054, 11.215], [2.932, 2.97, 8.991], [2.113, 8.85, 11.432], [5.375, 6.476, 6.34], [5.156, 8.983, 12.26], [8.534, 5.994, 7.837], [3.15, 6.372, 11.314], [9.028, 3.075, 6.579], [9.583, 3.115, 13.977], [10.11, 2.704, 11.357], [8.937, 9.77, 6.091], [4.192, 5.726, 13.752], [9.098, 7.178, 5.465], [3.725, 9.862, 5.486], [1.899, 6.135, 6.984], [8.655, 1.0, 12.72], [8.52, 4.809, 8.947], [6.373, 8.909, 11.236], [2.922, 4.879, 6.746], [5.168, 9.394, 6.109], [10.449, 7.977, 7.456], [8.105, 0.553, 16.162], [0.84, 8.941, 5.222], [6.157, 10.242, 10.245], [4.845, 1.676, 12.208], [9.699, 0.62, 16.469], [0.442, 3.985, 10.739], [6.382, 10.398, 5.676], [2.355, 1.893, 7.938], [1.214, 8.774, 12.84], [4.117, 2.172, 9.784], [9.027, 2.582, 12.552], [8.192, 1.866, 5.882], [5.317, 2.477, 10.896], [2.261, 3.598, 5.954], [10.009, 4.721, 9.633], [8.988, 4.465, 5.727], [5.759, 5.799, 14.102], [6.853, 4.699, 11.575], [3.888, 2.432, 23.352], [1.551, 9.696, 17.769], [2.599, 4.185, 23.722], [4.844, 7.503, 17.43], [1.222, 4.183, 22.253], [0.1, 9.434, 21.956], [7.88, 5.927, 21.762], [7.874, 9.428, 21.761], [3.61, 4.016, 18.929], [3.884, 9.432, 23.353], [7.785, 9.021, 12.023], [5.353, 5.932, 21.955], [5.038, 7.682, 23.774], [6.965, 4.202, 20.193], [2.626, 9.432, 21.77], [5.155, 4.275, 17.49], [3.672, 8.465, 16.077], [10.473, 0.682, 18.334], [6.713, 0.554, 20.165], [7.844, 7.68, 23.714], [5.414, 9.465, 18.136], [1.468, 4.193, 20.188], [1.221, 7.684, 22.254], [9.242, 6.269, 18.975], [2.593, 0.682, 23.724], [2.639, 9.469, 19.583], [3.534, 7.747, 19.005], [3.89, 5.932, 23.35], [9.296, 2.166, 19.028], [6.473, 4.183, 22.247], [4.328, 5.792, 16.56], [10.285, 7.684, 23.778], [5.04, 4.182, 23.775], [2.596, 7.685, 23.726], [1.398, 6.074, 18.225], [4.373, 2.685, 16.591], [9.133, 9.432, 23.345], [2.63, 5.936, 21.769], [0.102, 2.434, 21.956], [5.349, 9.434, 21.957], [1.259, 2.279, 18.091], [9.135, 2.433, 23.346], [5.129, 0.962, 17.529], [2.481, 10.06, 15.807], [5.036, 0.683, 23.777], [2.521, 2.43, 19.568], [7.843, 0.684, 23.71], [10.283, 0.683, 23.774], [0.043, 7.629, 18.386], [5.234, 5.914, 18.903], [7.846, 4.185, 23.723], [6.734, 7.745, 20.149], [6.466, 0.684, 22.245], [7.876, 2.441, 21.762], [7.266, 9.39, 19.141], [0.105, 5.935, 21.961], [10.287, 4.181, 23.776], [1.262, 7.98, 20.097], [1.219, 0.683, 22.252], [9.134, 5.931, 23.348], [9.323, 9.44, 18.902], [5.838, 2.515, 18.556], [6.469, 7.684, 22.244], [9.92, 7.921, 16.546], [2.834, 5.8, 19.536], [7.636, 9.626, 15.405], [1.306, 0.597, 20.107], [2.628, 2.43, 21.77], [7.268, 5.987, 19.309], [5.35, 2.434, 21.957], [7.463, 2.341, 19.644], [7.259, 4.569, 17.493], [8.115, 7.535, 15.854], [6.203, 7.172, 14.938], [1.854, 1.476, 15.363], [1.996, 9.697, 13.9], [4.159, 2.706, 14.438], [3.666, 0.774, 18.978], [1.181, 7.27, 13.383], [6.611, 5.866, 12.66], [2.145, 4.058, 14.256], [0.717, 3.013, 15.166], [8.063, 3.979, 15.644], [7.067, 7.538, 17.606], [9.937, 3.724, 16.456], [6.137, 4.367, 14.868], [10.403, 4.254, 18.55], [4.332, 0.377, 15.649], [2.323, 5.671, 13.026], [5.432, 9.241, 14.474], [7.535, 1.957, 15.527], [3.811, 10.461, 11.181]]}, "structure_after_r2SCAN": {"cell_angstrom": [10.5, 10.5, 29.0], "elements": "O O O O O O O O Si O Si O O O Si O Si O O Si O Si O O Si Si Si O O O Si O O O Si O Si O O O Si O O O O O O O O Si Si Si Si O Si O O O O Si O O Si O Si O Si O O O Si Si Hf O O Hf Hf O O O O Hf O O O O O Hf O Hf O O O O Hf O O Hf O Hf O Hf O O O O O O Hf O O O O Hf Hf Hf O Hf O O Hf O O O Hf O Hf O O O Hf Hf O O Hf O Hf O O O Hf O Hf O Sn O O O Ca O O O O Sn Sn O O O Ca O Sn Ca O Ca", "tags": "00101010110110110010100000011110010101010110100010100010111100111010101121212222121221211112112121121212221122221211212211212212212211211112121111111111111111111111", "positions_angstrom": [[5.346, 7.885, 5.542], [6.791, 5.822, 5.942], [8.724, 0.313, 10.298], [0.037, 2.566, 6.757], [6.376, 7.908, 9.978], [3.437, 4.273, 8.176], [8.722, 6.327, 14.469], [1.665, 0.792, 5.789], [2.661, 7.65, 10.43], [6.736, 2.205, 10.072], [1.586, 2.216, 6.552], [7.417, 5.107, 10.076], [10.262, 9.661, 12.347], [2.336, 8.826, 7.288], [7.335, 0.772, 9.565], [1.751, 3.399, 9.987], [7.77, 0.373, 6.39], [4.191, 5.452, 5.918], [7.699, 0.956, 17.151], [1.474, 7.513, 7.764], [7.793, 3.781, 12.344], [8.383, 5.905, 6.212], [7.542, 0.557, 7.986], [5.347, 9.317, 7.738], [9.937, 8.491, 6.001], [5.214, 8.133, 8.852], [2.143, 9.734, 5.927], [0.938, 5.11, 11.847], [3.855, 8.473, 9.666], [1.629, 7.159, 9.306], [8.901, 10.378, 11.871], [5.153, 6.782, 7.937], [8.458, 3.424, 8.077], [5.398, 4.069, 11.328], [2.932, 2.97, 8.991], [1.922, 8.909, 11.182], [5.375, 6.476, 6.34], [5.107, 9.031, 12.168], [8.534, 5.994, 7.837], [3.197, 6.52, 11.377], [9.028, 3.075, 6.579], [9.802, 3.422, 13.867], [10.106, 2.86, 11.3], [8.937, 9.77, 6.091], [4.19, 6.124, 13.795], [9.098, 7.178, 5.465], [3.725, 9.862, 5.486], [1.899, 6.135, 6.984], [8.664, 1.25, 12.705], [8.52, 4.809, 8.947], [6.347, 9.023, 11.177], [2.922, 4.879, 6.746], [5.168, 9.394, 6.109], [10.449, 7.977, 7.456], [8.409, 1.091, 15.681], [0.84, 8.941, 5.222], [6.144, 10.341, 10.201], [4.949, 1.644, 12.212], [10.03, 1.324, 15.928], [0.477, 4.117, 10.71], [6.382, 10.398, 5.676], [2.355, 1.893, 7.938], [1.207, 8.968, 12.671], [4.092, 2.215, 9.846], [9.094, 2.822, 12.552], [8.192, 1.866, 5.882], [5.337, 2.499, 10.91], [2.261, 3.598, 5.954], [9.998, 4.828, 9.626], [8.988, 4.465, 5.727], [5.768, 6.231, 13.957], [6.825, 4.826, 11.555], [4.198, 2.986, 22.762], [1.87, 10.214, 17.23], [2.908, 4.739, 23.132], [5.2, 8.031, 16.92], [1.532, 4.738, 21.662], [0.41, 9.988, 21.365], [8.19, 6.481, 21.171], [8.184, 9.983, 21.17], [4.149, 4.416, 18.65], [4.194, 9.986, 22.762], [7.686, 9.279, 12.098], [5.663, 6.487, 21.364], [5.348, 8.236, 23.183], [7.316, 4.704, 19.62], [2.936, 9.986, 21.179], [5.437, 4.779, 16.982], [4.014, 8.914, 15.555], [10.759, 1.144, 17.898], [6.946, 1.118, 19.573], [8.154, 8.235, 23.123], [5.684, 9.982, 17.629], [1.816, 4.709, 19.562], [1.531, 8.239, 21.663], [9.568, 6.905, 18.481], [2.903, 1.236, 23.133], [3.021, 9.994, 19.06], [3.903, 8.294, 18.537], [4.2, 6.486, 22.76], [9.683, 2.665, 18.583], [6.783, 4.738, 21.657], [4.006, 6.287, 16.721], [10.595, 8.239, 23.187], [5.35, 4.737, 23.184], [2.906, 8.239, 23.135], [1.638, 6.61, 17.699], [4.426, 3.162, 16.318], [9.443, 9.986, 22.754], [2.94, 6.49, 21.178], [0.412, 2.988, 21.366], [5.659, 9.988, 21.367], [1.556, 2.813, 17.34], [9.444, 2.987, 22.755], [5.428, 1.49, 17.071], [2.762, 10.44, 15.337], [5.346, 1.237, 23.186], [2.804, 2.998, 18.962], [8.153, 1.239, 23.119], [10.593, 1.237, 23.183], [0.4, 8.172, 17.846], [5.667, 6.452, 18.382], [8.156, 4.74, 23.132], [6.99, 8.292, 19.612], [6.776, 1.238, 21.654], [8.186, 2.995, 21.171], [7.589, 9.91, 18.652], [0.415, 6.489, 21.37], [10.597, 4.736, 23.185], [1.555, 8.63, 19.505], [1.529, 1.238, 21.661], [9.444, 6.485, 22.757], [9.66, 9.993, 18.37], [6.378, 3.09, 17.789], [6.778, 8.238, 21.653], [10.274, 8.48, 15.973], [3.28, 6.287, 18.749], [8.015, 10.135, 14.943], [1.604, 1.188, 19.496], [2.938, 2.984, 21.18], [7.61, 6.524, 18.84], [5.66, 2.988, 21.366], [7.823, 2.849, 19.1], [7.581, 5.291, 17.01], [8.449, 8.026, 15.422], [6.256, 7.582, 14.843], [2.116, 1.771, 14.739], [2.217, 9.979, 13.42], [4.105, 2.971, 14.177], [4.012, 1.333, 18.534], [1.184, 7.54, 13.373], [6.541, 6.119, 12.487], [2.2, 4.361, 14.282], [0.884, 3.172, 15.268], [8.322, 4.516, 15.246], [7.453, 8.193, 17.162], [10.107, 4.365, 16.158], [6.198, 4.878, 14.834], [10.607, 4.898, 18.19], [4.591, 0.859, 15.252], [2.307, 5.921, 13.085], [5.81, 9.804, 14.137], [7.697, 2.468, 15.148], [3.632, 10.513, 11.364]]}, "run_times": ["melt and quench of 2 cells with the learned potential PET-MAD, 64 runs (164 atoms): 2,916 to 5,098 s each on 4 vCPUs (AMD EPYC, Intel Xeon).", "r²SCAN relaxation, 128 runs (164 atoms): 119 to 1,020 s each on 16 vCPUs (AMD EPYC, Intel Xeon).", "HSE06 single point, 2 runs (164 atoms): 821 to 843 s each on 16 vCPUs (Intel Xeon)."]}